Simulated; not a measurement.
{"material": "amorphous Si₇₈Mg₂₂ oxide", "nominal_atomic_percent": {"Mg": 7.91, "O": 64.03, "Si": 28.06}, "how_its_cells_were_made": "The learned potential PET-MAD-S 1.6 cooled 6 melts of about 100 atoms (starting temperature 3800 to 4300 K) at 83 to 95 K/ps, with its pressure corrected to DFT's, to 45% of their starting temperature, and then to 300 K in a few ps. VASP, in r²SCAN+rVV10 without spin, then relaxed each glass's atoms and volume at 0 K. Springs kept the hot anions from pairing. So fast a quench leaves more disorder than a real glass has, and the composition may really crystallise or unmix.", "cells": 6, "density": {"method": "The volume that VASP's r²SCAN+rVV10 gave after the learned potential's quench.", "known_error": "It was 4% from the measured density (root mean square) in 45 oxide glasses and dense films.", "g_per_cm3": 2.31}, "thermal_conductivity": {"method": "Calculated by the harmonic theory of Allen and Feldman, in r²SCAN+rVV10 without spin, by our plane-wave PAW DFT code. That relaxed each cell's atoms again at its volume, to 0.003 eV/Å, and found its force constants by perturbation theory, at 500 eV and Γ. They were interpolated to 4×4×4 wavevectors, with the long-ranged forces of the Born charges. A mode's diffusivity sums its couplings to the others by the heat flux, and we gave that sum's delta function a Gaussian's standard deviation of 1.5 meV, which is four spacings of the lower half of the modes. The modes have Bose–Einstein statistics, and the structure is frozen at every temperature. Anharmonicity, the long free paths of sound waves, any electrons' heat and a film's interfaces are left out.", "known_error": "It usually reads low, and it failed its check on films. For about 55 bulk oxide glasses at room temperature, it gave a median 0.8 of the measured value, and 0.65 to 1.1 for eight in ten. About a quarter of those were measured as diffusivities, which we multiplied by our own heat capacities. For 19 oxide and nitride films the median was 0.8 too, but that range was 0.5 to 1.6, and it predicted the changes between one laboratory's films no better than assuming none. In–Zn and In–Ga–Zn oxides read 0.45 to 0.75, and no oxide of Hf or Zr could be checked. Other temperatures are nearly unchecked, and the cold values can be much lower still, as Si₃N₄'s was at 100 K.", "numerical_tests": "In tests on three to fourteen oxide cells each, other k-points, a higher cutoff or HSE06 moved the value at 300 K by under 2%. Twice the atoms moved Al₂O₃'s by 2%, and SiO₂'s by −1 ± 8%. VASP's force constants, with our own sum, agreed within 3% in two cells.", "at_300_k_w_per_m_k": 0.876, "its_standard_error_over_the_cells": 0.04, "by_cell_at_300_k_w_per_m_k": {"1": 0.707, "2": 0.992, "3": 0.872, "4": 0.827, "5": 0.922, "6": 0.933}, "thermal_diffusivity_at_300_k_mm2_per_s": 0.496, "by_temperature_w_per_m_k": {"100 K": 0.436, "150 K": 0.608, "200 K": 0.727, "250 K": 0.812, "300 K": 0.876, "400 K": 0.962, "500 K": 1.02, "600 K": 1.05}}, "minimum_thermal_conductivity": {"method": "Cahill and Pohl's formula, for comparison, with the speeds of sound from Voigt's averages of VASP's r²SCAN+rVV10 elastic constants. For those a learned potential proposed how the ions follow a strain.", "known_error": "For about 75 oxides and nitrides, the value at 300 K was a median 1.0 times the measured one, and 0.7 to 1.6 for eight in ten. Such cells' Young's moduli average about a fifth under the measured ones, so the speeds are probably a tenth low.", "longitudinal_and_transverse_speeds_km_per_s": [5.83, 3.34], "at_300_k_w_per_m_k": 1.0, "at_high_temperature_w_per_m_k": 1.2}, "thermodynamics": {"method": "Our harmonic sums over the same r²SCAN+rVV10 modes of our DFT code, at constant volume.", "known_error": "They weren't checked against measurements. They leave out anharmonicity, expansion, the glass transition and the configurational entropy.", "heat_capacity_j_per_g_k": {"100 K": 0.273, "150 K": 0.432, "200 K": 0.563, "250 K": 0.673, "300 K": 0.763, "400 K": 0.899, "500 K": 0.991, "600 K": 1.05}, "vibrational_entropy_at_300_k_j_per_k_and_mole_of_atoms": 14.6, "zero_point_energy_mev_per_atom": 99.3}, "vibrations": {"method": "Our sums over the same harmonic r²SCAN+rVV10 modes and Allen–Feldman diffusivities of our DFT code, with the cells pooled. A participation ratio is 1 where all atoms share a mode's energy equally.", "known_error": "They weren't checked against measurements. In four cells of various glasses, VASP's wavenumbers agreed within about 5 cm⁻¹ (root mean square). So small a cell describes the lowest band poorly, and overstates a localised mode's participation ratio.", "columns": ["per cent of the modes", "their mean diffusivity in mm²/s", "per cent of the conductivity at 300 K", "their mean participation ratio at Γ", "per cent of the infrared intensity at Γ, by the Born charges of every cell"], "by_wavenumber_per_cm": {"0 to 100": [5.9, 0.933, 17.8, 0.46, 0.2], "100 to 200": [12.3, 0.716, 27.7, 0.47, 1.0], "200 to 300": [12.8, 0.547, 20.4, 0.45, 2.1], "300 to 400": [13.2, 0.426, 14.8, 0.48, 4.8], "400 to 500": [12.1, 0.341, 9.4, 0.45, 10.4], "500 to 600": [6.9, 0.262, 3.5, 0.37, 5.1], "600 to 700": [5.1, 0.243, 1.9, 0.33, 3.3], "700 to 800": [6.0, 0.251, 1.9, 0.3, 5.0], "800 to 900": [5.1, 0.128, 0.7, 0.18, 6.7], "900 to 1000": [4.6, 0.087, 0.3, 0.1, 15.6], "1000 to 1100": [8.1, 0.184, 0.8, 0.18, 29.8], "1100 to 1200": [6.3, 0.269, 0.7, 0.18, 13.2], "1200 to 1300": [1.6, 0.191, 0.1, 0.07, 2.7]}}, "dielectric_response": {"method": "Perturbation theory in r²SCAN+rVV10 by our DFT code, on a shifted 2×2×2 mesh, with the ions' part from the harmonic modes at Γ. One soft mode can dominate that part in a cell, so these are medians over every cell.", "known_error": "These weren't themselves checked against measurements. In 356 oxide cells both constants were a median 2% above those of a method in VASP, whose static constant erred by about 25% against measured oxides. That one was 1.6 to 1.8 times too high for five of nine films with much La or Zr, and only 0.4 to 0.6 of the four highest measured constants, those of Nb₂O₅, SrTa₂O₆, LaLuO₃ and a bismuth borate.", "electronic_dielectric_constant": 2.2, "static_dielectric_constant": 4.45, "mean_born_charges_e": {"Mg": 1.97, "O": -1.61, "Si": 3.13}}, "run_times": ["r²SCAN+rVV10 relaxation, perturbation theory with a field and Allen–Feldman sums in our DFT code, 6 runs (100 atoms): 366 to 467 s each on 16 vCPUs (AMD EPYC)."]}